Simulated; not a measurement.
{"formula": "InP2S6", "space_group": "R3", "property": "phonon spectrum", "method": {"name": "harmonic phonons by finite displacements in r²SCAN+rVV10", "program": "The DFT code for the forces and phonopy 4.13 for the interpolation, with our own scripts for the force constants and sums", "known_error": "In our tests on crystals that r²SCAN makes magnetic metals, the highest optical frequency at Γ, without any longitudinal shift, was typically 4% from the measured one and at worst 19% (12 crystals), but it gave a stable ferromagnet (hcp Co) a large imaginary mode in two programs."}, "notes": ["The force constants are from frozen waves at 4 distinct wavevectors, on a superlattice that is at least 12 Å across. The softest waves were calculated again with more k-points.", "The electrons are smeared by 0.15 eV, which weakens any anomaly that comes from the Fermi surface.", "The sums over the modes are given whether or not the crystal survives to each temperature, and leave out anharmonicity, thermal expansion, the electrons' part and the spins' part.", "The k-points can move a metal's low modes far: in our tests a denser mesh raised one by half in one metal, and made a large imaginary one real in another.", "The spectrum is that of this magnetic state, and weak moments that the real metal lacks could hide an instability.", "An instability that the Fermi surface causes between the calculated wavevectors could be missed, as could a weak one to a uniform strain.", "The Debye temperature is that of a Debye spectrum with the same mean frequency, and can lie far from the usual one, which rests on the sound waves.", "The dispersion's lines are in the reciprocal axes of the conventional cell, and run from Γ up to the wave that doubles the primitive cell. A point with * is interpolated, which is least sure for the lowest branches, and can make a real mode imaginary.", "Wavevectors q are in the reciprocal axes of the conventional cell."], "caution": "Some of these results are doubtful; see the notes after them.", "values": {"has_imaginary_modes": false, "highest_frequency_cm-1": 573, "optical_frequencies_at_gamma_cm-1": [81, 87, 87, 116, 116, 138, 153, 153, 172, 194, 194, 244, 251, 251, 263, 263, 277, 334, 445, 472, 565, 565, 568, 568], "frequencies_at_zone_boundary_cm-1": {"q = (0, 0, 3/2)": [24, 24, 50, 82, 82, 88, 118, 118, 135, 151, 151, 169, 196, 196, 240, 251, 251, 263, 263, 275, 334, 443, 467, 565, 565, 567, 567], "q = (1/2, 0, 1/2)": [50, 53, 67, 75, 102, 104, 122, 126, 132, 139, 144, 147, 198, 211, 227, 243, 248, 256, 260, 273, 331, 446, 459, 553, 556, 565, 573], "q = (0, 1/2, 1)": [50, 53, 75, 77, 102, 108, 120, 123, 133, 140, 141, 149, 197, 213, 229, 241, 248, 255, 260, 273, 330, 446, 459, 554, 555, 565, 573]}, "dispersion_cm-1": {"(ζ, 0, 0)": {"ζ = 0": [0, 0, 0, 81, 87, 87, 116, 116, 138, 153, 153, 172, 194, 194, 244, 251, 251, 263, 263, 277, 334, 445, 472, 565, 565, 568, 568], "ζ = 3/4*": [41, 44, 67, 78, 90, 98, 117, 123, 130, 148, 150, 157, 196, 202, 234, 247, 251, 258, 261, 275, 332, 445, 463, 559, 561, 567, 570], "ζ = 3/2": [50, 53, 75, 77, 102, 108, 120, 123, 133, 140, 141, 149, 197, 213, 229, 241, 248, 255, 260, 273, 330, 446, 459, 554, 555, 565, 573]}, "(ζ, ζ, 0)": {"ζ = 0": [0, 0, 0, 81, 87, 87, 116, 116, 138, 153, 153, 172, 194, 194, 244, 251, 251, 263, 263, 277, 334, 445, 472, 565, 565, 568, 568], "ζ = 1/3*": [50, 67, 69, 75, 99, 110, 120, 126, 131, 135, 141, 146, 202, 207, 227, 241, 252, 256, 260, 271, 330, 446, 460, 551, 558, 564, 572], "ζ = 1/2": [50, 53, 75, 77, 102, 108, 120, 123, 133, 140, 141, 149, 197, 213, 229, 241, 248, 255, 260, 273, 330, 446, 459, 554, 555, 565, 573]}, "(0, 0, ζ)": {"ζ = 0": [0, 0, 0, 81, 87, 87, 116, 116, 138, 153, 153, 172, 194, 194, 244, 251, 251, 263, 263, 277, 334, 445, 472, 565, 565, 568, 568], "ζ = 3/4*": [15, 18, 36, 84, 85, 85, 117, 118, 137, 150, 154, 171, 193, 197, 242, 250, 252, 262, 264, 276, 334, 444, 469, 565, 565, 568, 568], "ζ = 3/2": [24, 24, 50, 82, 82, 88, 118, 118, 135, 151, 151, 169, 196, 196, 240, 251, 251, 263, 263, 275, 334, 443, 467, 565, 565, 567, 567]}}, "density_of_states": {"bin_width_cm-1": 40, "percent_of_modes": [2, 13, 10, 19, 5, 7, 19, 0, 4, 0, 0, 7, 0, 6, 9]}, "mean_frequency_cm-1": 247, "mean_frequency_by_element_cm-1": {"In": 100, "P": 367, "S": 231}, "debye_temperature_of_the_mean_frequency_K": 473, "widest_gap_cm-1": 109, "branch_groups": [{"branches": 12, "range_cm-1": [0, 172], "kinetic_energy_percent": {"S": 67, "In": 22, "P": 11}}, {"branches": 2, "range_cm-1": [193, 213], "kinetic_energy_percent": {"S": 74, "P": 24}}, {"branches": 5, "range_cm-1": [227, 264], "kinetic_energy_percent": {"S": 87}}, {"branches": 1, "range_cm-1": [271, 277], "kinetic_energy_percent": {"S": 66, "P": 27}}, {"branches": 1, "range_cm-1": [330, 334], "kinetic_energy_percent": {"P": 52, "S": 48}}, {"branches": 1, "range_cm-1": [443, 446], "kinetic_energy_percent": {"S": 79, "P": 21}}, {"branches": 1, "range_cm-1": [459, 472], "kinetic_energy_percent": {"S": 64, "P": 36}}, {"branches": 4, "range_cm-1": [551, 573], "kinetic_energy_percent": {"P": 59, "S": 40}}], "zero_point_energy_meV_per_atom": 45.9, "vibrational_free_energy_meV_per_atom": {"50 K": 45, "100 K": 42, "200 K": 26, "298 K": 0, "600 K": -117, "1000 K": -331}, "vibrational_entropy_J_per_K_mol_atoms": {"50 K": 3.4, "100 K": 9.8, "200 K": 20.7, "298 K": 28.8, "600 K": 44.8, "1000 K": 57.2}, "isochoric_heat_capacity_J_per_K_mol_atoms": {"50 K": 6.1, "100 K": 12.5, "200 K": 18.8, "298 K": 21.5, "600 K": 23.9, "1000 K": 24.6}, "isochoric_specific_heat_at_298_K_J_per_g_K": 0.525, "mean_on_site_force_constant_N_per_m": {"In": 95, "P": 309, "S": 141}}, "structure": {"cell": {"a": 6.021, "c": 19.499}, "sites": [["In", "3a", 0, 0, 0], ["P", "3a", 0, 0, 0.2743], ["P", "3a", 0, 0, 0.391], ["S", "9b", 0.0094, 0.3453, 0.0851], ["S", "9b", 0.0111, 0.6677, 0.9136]], "relaxed_in": "r²SCAN+rVV10", "starting_structure": "a calculated one from the Alexandria database"}, "ground_state": {"method": "r²SCAN+rVV10", "program": "dft", "energy_above_hull_meV_per_atom": 91, "magnetic_order": "ferromagnetic", "kind_of_order_is_decided_in_this_method": false}, "notes_on_the_results": {"notes": ["The zone's boundary is listed only where a wave doubles the cell. The softest mode there has 49% of its kinetic energy on S, 35% on In and 16% on P, and moves the atoms mostly perpendicular to c.", "The displacements are rough, since they rest on long waves that slide layers, chains or molecules past one another.", "The forces are those of its calculated ferromagnetic order at 0 K.", "The remaining notes are on the crystal's structure and ground state.", "The magnetic order is undecided, since the lowest states are too close to rank with confidence. DFT often gives a metal weak moments that the real one lacks, so this one's may not be real."]}, "run_times": {"this_property": ["r²SCAN+rVV10 single point, 92 runs (spin-polarised): from 19 s (9 atoms, 400 k-points) to 3.9 min (18 atoms, 400 k-points) on 16 vCPUs, summing to 2.4 h.", "phonopy, phonon spectrum and thermal properties from given force constants (9 atoms): 1 s on 4 vCPUs (Intel Xeon).", "phonopy, phonon density of states from given force constants (9 atoms): 2 s on 4 vCPUs (AMD EPYC).", "phonopy, phonon dispersion from given force constants (9 atoms): 1 s on 4 vCPUs (Intel Xeon).", "Together these used 38 vCPU-hours."]}}